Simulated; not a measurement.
{"subject": "Diffusion of one Cu adatom on Cu(100) with Ag in a quarter of its top layer", "series": ["Adatoms on Cu(100) with Ag in a quarter of its top layer, in which the adatom changes", "Cu adatoms on Cu(100), with a solute in a quarter of its top layer, in which the solute changes"], "substrate": "The cell has Ag₄Cu₇₆ and one adatom, in 10.07 × 10.07 Å at 90°, and is 22.6 Å high. It was cut from the fcc crystal (a = 3.561 Å in r²SCAN+rVV10), with close-packed rows along x, and its lowest 32 atoms are held. The added element's arrangement is a chosen model, p(2×2), and wasn't compared with others, such as mixed, clustered or misfitted ones. The clean slab was relaxed in each semilocal method, also from one random shake, which found nothing lower by over 0.02 eV. No other reconstruction was tried, whatever the real face does.", "method": {"r²SCAN+rVV10": "Plane-wave PAW in the DFT code, with a cutoff of 450 eV (the middle of a smooth one), 3 × 3 k-points centred on Γ, Gaussian smearing of 0.15 eV extrapolated to zero, and a dipole correction. Sites and saddles were run without spin, unless a test of each found a lower magnetic state. Each site and saddle is converged to 0.03 eV/Å on DFT's own forces, and each saddle's DFT curvature along its path is negative or nearly zero, unless a doubt says otherwise. Forces had an SCF tolerance of 1e-6 eV an atom, which is looser than the default. Each energy had the default, and the program's search for lower electronic states.", "PBEsol": "Converged in the same way at its own lattice constant (+0.1%), with a cutoff of 420 eV. Its points began at r²SCAN+rVV10's, and it had no search of its own for other sites or paths.", "RPBE": "Converged in the same way at its own lattice constant (+3.2%), with a cutoff of 420 eV. Its points began at r²SCAN+rVV10's, and it had no search of its own for other sites or paths.", "search": "The learned potential PET-MAD-S v1.6.0, corrected to this case's 18 r²SCAN+rVV10 points, proposed the structures. From 9 unlike places it found 1 site and traced 2 paths between sites, and 5 exchanges with one surface atom, of which DFT followed the lowest if it came within about 0.6 eV of the hops. Every energy here is DFT's, but which sites a saddle joins, and the stability of each point in other directions, rest on that corrected potential.", "left_out": "The energies have no zero-point or thermal part, and no spin–orbit coupling. The cell is neutral, and the surface has no defects but those named."}, "known_errors": ["No measurement on a strained, capped, alloyed or partly covered metal was compared. Against 87 measured barriers on flat faces, mostly of metals, r²SCAN+rVV10's median error is 26% (0.08 eV), more often too high than too low, which misses our mark of 20%. Between cases that share an adatom or a substrate and differ by over 0.1 eV, it has the right order in 169 of 186 pairs, with a mean error of 47% of the mean difference. The measurements have errors too, and those of different laboratories sometimes differ severalfold. On the 67 that all three have, the median errors are 25% in r²SCAN+rVV10, 26% in PBEsol and 19% in RPBE.", "Against 26 measured adsorption energies of metal atoms, nearly all on metals, r²SCAN+rVV10's median error is 26% (0.53 eV; always guessing the measured median gives 15%), and it binds too strongly in 21. That misses our mark of 10%.", "A harder search from other starts, begun on another potential, was made for 24 random cases of this sort. It changed none of 31 barriers by over 0.03 eV, and 2 more had a value in only one of the searches. Rearranged structures are only met by chance, and it met one over 0.1 eV below the usual search's lowest in 1 of those cases. In one its lowest site was 1.6 eV (20%) higher.", "In 15 random cases on flat metals, two more layers with a finer k-mesh and more vacuum changed barriers by a mean of 0.01 eV (2% of their mean size) and at most 0.03 eV, and adsorption energies by a mean of 0.04 eV (1% or less of their mean size) and at most 0.14 eV. In 1 case the larger cell gave no barrier. In one more the two cells' lowest sites were unlike structures, 2.8 eV apart.", "In 11 random cases on flat metals, a wider cell changed barriers by a mean of 0.01 eV (3% of their mean size) and at most 0.07 eV, and adsorption energies by a mean of 0.04 eV (1% of their mean size) and at most 0.11 eV. In one more the two cells' lowest sites were unlike structures, 1.1 eV apart."], "meanings": "An adsorption energy is from the clean slab and the free atom, and is negative where the atom binds. A barrier for hopping is the highest saddle on the lowest route that was found from the adatom's lowest site to a copy of it, less that site's energy. A structure counts as rearranged, and not as a site, if an atom of the slab has left its place, or if the adatom lies over 2 Å below where it would touch the slab from above (by covalent radii).", "energies_eV": {"barrier for hopping, in the easiest direction": {"r²SCAN+rVV10": 0.646, "PBEsol": 0.663, "RPBE": 0.53}, "adsorption energy": {"r²SCAN+rVV10": -3.273, "PBEsol": -3.23, "RPBE": -2.356}}, "not_found": ["The barrier for exchange with a surface atom isn't given in r²SCAN+rVV10, PBEsol and RPBE, as r²SCAN+rVV10's lowest route slides a whole endless row of the surface, which only so small a cell allows. That route's top lies 0.54, 0.59 and 0.45 eV above the site."], "agreement_between_methods": ["The barrier for hopping spans 0.133 eV among these 3 methods, or 22% of their mean size.", "The adsorption energy spans 0.917 eV among these 3 methods, or 31% of their mean size.", "They agree on the sign of each energy that more than one of them gives."], "rates_per_second": {"about": "At 25, 100, 250 and 400 °C, for crossing one copy of that saddle from the site that its barrier counts from, by transition-state theory with no tunnelling or recrossing. Every method takes r²SCAN+rVV10's prefactors, which treat the adatom alone, on a held slab, as a quantum harmonic oscillator. The prefactors haven't been checked against measurements, and an error of 0.1 eV in a barrier changes a rate 49-fold at 25 °C and 5.6-fold at 400 °C.", "hopping, in the easiest direction": {"prefactor": "5.3e12, 5.2e12, 5.2e12, 5.2e12 (from vibrations of 3.1, 4.1 and 5.1 THz at the site, and 2.1 and 5.8 THz across the saddle)", "r²SCAN+rVV10": "6.3e1, 9.8e3, 3.1e6, 7.6e7", "PBEsol": "3.3e1, 5.8e3, 2.1e6, 5.6e7", "RPBE": "5.8e3, 3.6e5, 4.1e7, 5.6e8", "fastest_over_slowest": "1.8e2, 63, 19, 9.9"}}, "routes_in_r²SCAN+rVV10": {"barrier for hopping, in the easiest direction": "Routes of this height span the whole plane. On the corrected potential one of them has 2 moves, of 2.9 and 2.1 Å, and advances by (5.0, 0.0) Å."}, "sites_and_saddles_in_r²SCAN+rVV10": {"lowest site": {"place": "0.3 Å from a fourfold hollow", "nearest_neighbours_A": "1 Cu at 2.34, 2 Cu at 2.42, 1 Ag at 2.55", "height_over_the_clean_slab's_outermost_atom_A": 1.36, "most_displaced_atom_of_the_slab": "Ag, by 0.12 Å", "adatom's_Bader_charge_e": 0.0, "adatom's_Hirshfeld_moment_muB": 0.0, "change_in_the_work_function_eV": -0.13, "atoms_around_the_adatom_A": "Cu 0.00 0.00 0.00; Cu -1.12 -1.12 -1.71; Cu 1.43 -1.01 -1.67; Cu -1.01 1.43 -1.67; Ag 1.54 1.54 -1.32; Cu 0.20 0.20 -3.47; Ag 1.44 -3.53 -1.35; Ag -3.54 1.44 -1.35; Cu -1.07 -3.61 -1.72; Cu -3.61 -1.07 -1.73; Cu 0.19 -2.32 -3.45; Cu -2.32 0.19 -3.45"}, "saddle of the hop": {"energy_over_the_lowest_site_eV": 0.646, "place": "0.4 Å from the site atop an atom", "nearest_neighbours_A": "1 Cu at 2.23, 1 Ag at 2.59", "height_over_the_clean_slab's_outermost_atom_A": 1.63, "most_displaced_atom_of_the_slab": "Cu, by 0.19 Å", "adatom's_Bader_charge_e": 0.02, "adatom's_Hirshfeld_moment_muB": 0.0, "change_in_the_work_function_eV": -0.18, "adatom's_rough_share_of_the_motion_along_the_path": 0.94, "atoms_around_the_adatom_A": "Cu 0.00 0.00 0.00; Cu 0.00 -0.43 -2.18; Ag 0.00 2.07 -1.56; Cu -2.47 -0.42 -1.93; Cu 2.47 -0.42 -1.93; Ag 0.00 -2.90 -1.57; Cu -2.51 2.09 -1.97; Cu 2.51 2.09 -1.97; Cu -1.28 0.86 -3.77; Cu 1.28 0.86 -3.77"}, "saddle of the exchange, whose barrier isn't given": {"nearest_neighbours_A": "1 Cu at 2.27, 1 Cu at 2.32, 1 Cu at 2.33, 1 Ag at 2.66, 1 Ag at 2.69", "height_over_the_clean_slab's_outermost_atom_A": 0.9, "most_displaced_atom_of_the_slab": "Cu, by 2.10 Å, with its neighbours 1 Cu at 2.27, 1 Cu at 2.32, 1 Cu at 2.33, 1 Ag at 2.66, 1 Ag at 2.68 Å", "adatom's_Bader_charge_e": -0.02, "adatom's_Hirshfeld_moment_muB": 0.0, "change_in_the_work_function_eV": 0.04, "adatom's_rough_share_of_the_motion_along_the_path": 0.49, "atoms_around_the_adatom_A": "Cu 0.00 0.00 0.00; Cu 2.27 0.00 0.00; Cu -1.36 1.36 -1.29; Cu -1.45 -1.31 -1.27; Ag 1.14 -2.30 -0.71; Ag 1.14 2.33 -0.71; Cu -0.10 0.02 -2.91; Cu 2.37 0.02 -2.91; Cu -0.11 -2.49 -3.03; Cu -0.11 2.56 -3.03; Cu -2.63 0.03 -2.99; Cu 3.64 1.36 -1.29; Cu -1.17 -3.78 -1.24; Cu 3.72 -1.31 -1.27; Ag -3.90 1.26 -0.91"}}, "clean_surface": {"work_function_eV": {"r²SCAN+rVV10": 4.53, "PBEsol": 4.59, "RPBE": 4.24}, "top_layer's_d_band_centre_from_the_Fermi_level_eV": {"r²SCAN+rVV10": {"Ag": -4.59, "Cu": -2.55}}}, "free_atom": {"moment_muB": {"r²SCAN+rVV10": 1.0, "PBEsol": 1.0, "RPBE": 1.0}}, "run_times": ["r²SCAN+rVV10 relaxation of a bulk metal in the DFT code (1 atoms): 8 s on 8 vCPUs (AMD EPYC).", "r²SCAN+rVV10 relaxation of a clean slab (80 atoms): 555 s on 16 vCPUs (AMD EPYC).", "search for sites and paths on the learned potential PET-MAD-S v1.6.0 (81 atoms): 390 s on 8 vCPUs (AMD EPYC).", "r²SCAN+rVV10 single points that steer the search in the DFT code, 4 runs (81 atoms): 82 to 184 s each on 16 vCPUs (AMD EPYC).", "search for sites and paths on the learned potential PET-MAD-S v1.6.0, corrected to the DFT points so far, 3 runs (81 atoms): 308 to 512 s each on 8 vCPUs (AMD EPYC).", "r²SCAN+rVV10 points that settle a minimum, and its search for lower states, in the DFT code (81 atoms): 425 s on 16 vCPUs (AMD EPYC).", "r²SCAN+rVV10 points that settle a saddle, and its search for lower states, in the DFT code, 2 runs (81 atoms): 592 to 803 s each on 16 vCPUs (AMD EPYC).", "r²SCAN+rVV10 single point of a clean slab, with the search for lower states, in the DFT code (80 atoms): 539 s on 16 vCPUs (AMD EPYC).", "r²SCAN+rVV10 states of a free atom in the DFT code (1 atoms): 31 s on 8 vCPUs (AMD EPYC).", "r²SCAN+rVV10 single points for the adatom's vibrations in the DFT code, 2 runs (81 atoms): 298 to 309 s each on 16 vCPUs (AMD EPYC).", "PBEsol relaxation of a bulk metal in the DFT code (1 atoms): 7 s on 8 vCPUs (AMD EPYC).", "PBEsol relaxation of a clean slab, 2 runs (80 atoms): 27 to 384 s each on 16 vCPUs (AMD EPYC).", "PBEsol single point of a clean slab, with the search for lower states, in the DFT code (80 atoms): 364 s on 16 vCPUs (AMD EPYC).", "PBEsol states of a free atom in the DFT code (1 atoms): 11 s on 8 vCPUs (AMD EPYC).", "PBEsol points that settle a minimum, and its search for lower states, in the DFT code (81 atoms): 353 s on 16 vCPUs (AMD EPYC).", "PBEsol points that settle a saddle, and its search for lower states, in the DFT code, 2 runs (81 atoms): 354 to 395 s each on 16 vCPUs (AMD EPYC).", "RPBE relaxation of a bulk metal in the DFT code (1 atoms): 6 s on 8 vCPUs (AMD EPYC).", "RPBE relaxation of a clean slab, 2 runs (80 atoms): 27 to 436 s each on 16 vCPUs (AMD EPYC).", "RPBE single point of a clean slab, with the search for lower states, in the DFT code (80 atoms): 359 s on 16 vCPUs (AMD EPYC).", "RPBE states of a free atom in the DFT code (1 atoms): 11 s on 8 vCPUs (AMD EPYC).", "RPBE points that settle a minimum, and its search for lower states, in the DFT code (81 atoms): 377 s on 16 vCPUs (AMD EPYC).", "RPBE points that settle a saddle, and its search for lower states, in the DFT code, 2 runs (81 atoms): 376 to 526 s each on 16 vCPUs (AMD EPYC)."]}